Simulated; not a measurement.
{"film": "Ru", "face": "Ru(10-11)", "precursor": "Ru(dmpd)2", "co_reactants": ["NH3"], "abbreviations": {"dmpd": "2,4-dimethylpentadienyl, C7H11", "Hdmpd": "2,4-dimethyl-1,3-pentadiene, C7H12"}, "about": "A calculated cycle of thermal atomic layer deposition (ALD), in growth on one face of the film itself, so it says nothing of nucleation on another material. Its values are calculated, and use a measurement only where they say so. The precursor and the process may never have been tried, and volatility wasn't calculated. * marks an adsorbed species, (g) a gas and (s) a solid. Formulas show which atoms are joined, and no multiple bonds.", "caveat": "In rev-vdW-DF2's tests of this slab with Cl, CO and an adatom, a finer k-mesh than the energies' moved an energy of adsorption by up to 0.02 eV (1.0%), a wider cell (where the site was the same) by 0.008 eV (0.4%), and more held layers by 0.09 eV (4.8%), where the percentages are of those energies' mean size.", "series": ["Thermal ALD on Ru(10-11) with NH3, in which the metal's precursor changes", "Thermal ALD on Ru(10-11) from Ru(dmpd)2, in which the co-reactant changes", "Thermal ALD from Ru(dmpd)2 and NH3, in which the film or its face changes"], "conditions": "Ru(dmpd)2 at 10 Pa for 2 s, then NH3 at 100 Pa for 10 s, each followed by 5 s in vacuum.", "method": {"slab": "The slab was cut from the crystal at rev-vdW-DF2's lattice (a = 2.711, c = 4.276 Å), and is 6.5 Å thick, with its lowest 50% of atoms held. In rev-vdW-DF2 its surface energy is 10% above that of the lowest face that was tried, (0001).", "dft": "Plane-wave PAW DFT in our DFT code. Each adsorbed fragment and each step was calculated alone on a slab about 11 to 14 Å wide. Learned potentials proposed poses and paths, and rev-vdW-DF2 gave the structures and the adsorbates' harmonic vibrations. r²SCAN+rVV10, optB88-vdW and RPBE are single points on those. optB88-vdW is close kin to rev-vdW-DF2, so their agreement shows little. RPBE has no dispersion, and can leave a molecule unbound on those structures, which acts as a false barrier to its landing, so its kinetics means little for bulky precursors.", "network": "The steps were listed by rule: the loss of each ligand, the scissions of small fragments, chosen transfers of H and of ligands, and the ways to volatile products. A step outside that list may be faster. A metal complex or silane that any of our cycles doses is taken only in the pose in which it lands, even where a step makes it on the face. Some have a form that is lower by 0.2 to about 2 eV, so such a step can be far too slow. A larger ligand breaks down only by the one or two routes that a rough search with the learned potential PET-MAD found easiest, and takes H in one order. That choice matters: for one Ru precursor, adding other cycles' carbon fragments cut the growth 7 to 600 times, and the precursor's own deposition thousands of times.", "rates": "Harmonic transition-state theory, on the adsorbates' own modes less a saddle's lowest, with those under 50 cm⁻¹ raised to that, and ideal gases with their full entropy. There's no tunnelling, and equivalent paths count once. Diffusion and a molecule's landing in its adsorbed state are assumed to have no barrier. An atom joins or leaves a solid, with no barrier, as a bare adatom. On a flat face a lone one usually lies well above the solid, so the last ligand may leave more easily at a real step or island. A metal atom can also do so with one of the face's O, as at a kink, and in a further run with one halogen. Either can give etching, which may or may not be real. Where DFT's layers of a compound film's own elements, or of Al or Zn, gather into islands, atoms also pass straight between those and the solids, which can speed etching as well as growth, though a step's values are a lone adatom's. Other atoms first have to leave theirs.", "simulation": "Our own mean-field rate equations, with 15 sites a nm² and nothing fitted to measurements, ran from the clean face for up to 100 cycles. Residues can go on building up for thousands, so even a growth that isn't marked as still changing may later fall, or stop. By-products never return, one with a metal, Si or B but no C or H leaves no faster than its vapour pressure in that functional allows (where it isn't also a reactant, and the calculated solids and 100 Pa of O2 can make it up; RPBE's is often many powers of ten above the others', and can give false etching), and the face keeps its structure. In a cycle, residues stay on top and block the face, and a solid that their chemical potentials favour is only noted. The precursor was also run by itself, on the steps that all its cycles on this face share, and once more with its metal's carbides, nitrides, oxides and phosphides free to grow and one atomic layer of the film within reach. Any carbon of its own can also become graphite, with no barrier, in a third such run, and in no other. In those three its own O, and its N except on a nitride, are crowded as its other fragments are. No other solid has a surface of its own, so the model can miss the growth of an oxide that ends a real window. The cycles ended sooner only where they repeated exactly, or were very slow to integrate. Any others are marked as still changing if their deposit varied by over 5% plus 0.005 atoms a nm² in the last 30, unless they swing. A swing's mean can depend on the time steps. Bare foreign adatoms that are under 1e-20 a site name no solid, unless the face also holds islands of them, or bare carbon chains.", "crowding": "A fragment's binding weakens as in DFT's layers of it, or of one with the same two or more atoms other than H, and steeply beyond the densest, which a small cell can make too sharp for a large ligand. Any other, and NH3, is raised by the layer's spreading pressure times its van der Waals footprint, and if it's volatile by at most its binding. Any attraction in DFT's layers is left out, unless single atoms gather into islands. A gas with a calculated vapour pressure counts as volatile above 1e-4 Pa, a sharp switch that can itself start or stop the growth. Only this cycle's own layers lend their curves, so another cycle on this face may crowd the same fragment differently. A molecule that may lie on top of the layer takes almost no room, so one that evaporates slowly can pile up past a layer. A metal complex's saddle is raised as its reactants are, and any other by the mean of its two sides. There are no hydrogen bonds between unlike species, so NH3 and H2O are hindered too much. In 5678 of our rev-vdW-DF2 calculations of a fragment or a saddle in a layer of another, made after this rule was chosen, the mean rise was 0.52 eV, and 0.80 eV by this rule, whose mean error was 0.50 eV (77% of the rises' mean size). 40% of those layers were of O, CO, Cl or F, and 75% on pure metals. A full layer can jam, since a step's products need their whole size in it, which can give a false lack of growth. Growth can be very sensitive to those sizes: making one residue 7% smaller cut one cycle's a hundredfold, and giving fragments that differ only in H their own sizes, in place of one, moved some onsets by over 200 K, in several functionals alike. The model also assumes that H crowds only H, that bare metal atoms crowd only each other, that a co-reactant's own O, N, halogen, Si, B, Al or Zn species crowd only each other (but for O beside a halide or oxide precursor), and that all the rest crowd each other. In DFT's layers those groups do crowd each other. The assumption stands in for a real layer's defects and for reactions on top of it, so the groups' amounts can add up to more than a real face holds. One further run has a single group. Where a layer was calculated in two cells, and its lone fragment binds more strongly in the wider one than in the narrower, that gain is left out, as is any smaller repulsion."}, "checks_against_measurements": ["This model missed our pass mark against published processes (70% of each outcome right, and temperatures within 50 K, better than guessing their median and 75% in order). So did an earlier version, whose cases guided its changes. It ran at its own doses, on flat faces, and is fitted to no case, but wasn't built blind to any. Growth counted, self-limited or not, at any temperature that the paper tried, unless one foreign solid stayed favoured. The figures are rev-vdW-DF2's. Its new cases are too few for a pass. Of 6 processes that grew the metal, it grew it in 3, but all of those are just old cases with one more dose. In 6 that grew an oxide or a nitride, it grew no metal, but nothing else either. For 7 precursors, its temperatures of decomposition were a mean 219 K from the published ones (42% of the absolute temperature; +162 K with its sign), or 120 K (23%; +40 K) if their carbon can become graphite, against 85 K for guessing their median. Many of the published ones are only upper bounds, and one is disputed. On the old cases, which are no test of the changes, it grew the metal in 19 of the 24 that did (RPBE in 4, and rev-vdW-DF2 in 2 if every adsorbate crowds every other), and wrongly in 3 of the 11 that didn't. It was off by 78 K (16%; +58 K) in 18 lowest reported temperatures of growth, against 47 K for guessing, and by 267 K (50%; +255 K) in 8 of decomposition, or 126 K (24%; +37 K) with graphite, against 86 K. Temperatures outside 50 to 650 °C count as those ends, and without graphite 9 of the 15 precursors didn't decompose below 650 °C. Most of the processes that grew the metal burn the ligands of Ru, Rh or Ir, and none confirms the model's growth from a chloride, or of a silicide or an aluminide.", "The model also missed our pass mark on published processes for Co, Cu, Ni, Pt, W and four nitrides, with no silicide or aluminide among them. They were listed beforehand, but the model was then changed after runs on closely related cycles, and a few weren't calculated. In rev-vdW-DF2 it grew the metal in 13 of 15 that did (7 if every adsorbate crowds every other, and 4 in RPBE), though two of those were only a Cu precursor's own decomposition. The count stayed at 13 until more of nitrogen's steps were added, which made it 14, but that came after these results had been seen, so the gain is no test. It grew the metal in just 2 of 12 more that had been set aside as poorer tests. It grew a conducting nitride in 2 of 10 that did, and only from 450 °C. Of 28 that gave an oxide, another nitride or nothing, it wrongly grew the conductor in 11 (4 with that crowding), and nothing in 14. With O₂ or O₃ as the only co-reactant, all 12 processes of Co, Cu, Ni and W really gave oxides, but it gave the metal in 7. It was off by a mean 122 K (23% of the absolute temperature; +89 K with its sign) in 11 lowest reported temperatures of growth, most of all on the nitrides, against 79 K for guessing their median. In 11 temperatures of decomposition, many only bounds and none on Cu or Ni, it was off by 264 K (51%; +264 K), or 135 K (26%; +84 K) with graphite, against 66 K. Those figures count as 650 °C the 2 that didn't grow below that, and the 7 that didn't decompose (1 with graphite).", "Against the tabulated enthalpies of 26 whole reactions of 12 precursors (halides, carbonyls and RuO₄), for each molecule of precursor, the mean absolute error was 1.57 eV (47% of the mean size) in rev-vdW-DF2, 1.59 (47%) in r²SCAN+rVV10, 1.94 (57%) in optB88-vdW and 1.76 (52%) in RPBE. Every one was too far uphill in every method, so the methods' spread doesn't show this error. VASP repeated three of them in all but RPBE, and was a further 0.05 to 0.36 eV uphill (2% to 13% of the error). In rev-vdW-DF2, 93 differences between them of over 0.3 eV (5.1 on average) were 15% off, and 95% had the right sign. So rev-vdW-DF2 missed our pass mark (0.5 eV and 15%). For 3 that burn two precursors' ligands, the mean absolute error was 5.53 eV (8.9% of the mean size) in rev-vdW-DF2, 4.46 (7.1%) in r²SCAN+rVV10, 5.67 (9.1%) in optB88-vdW and 4.88 (7.8%) in RPBE. So rev-vdW-DF2 missed our pass mark (the same).", "Against 15 barriers of small molecules on Ru, Rh, Ir and NiAl, derived from measurements (three are those of functionals that match molecular beams, one of them RPBE), the mean absolute error was 0.41 eV (46% of the mean size) in rev-vdW-DF2, 0.50 (55%) in r²SCAN+rVV10, 0.35 (39%) in optB88-vdW and 0.16 (18%) in RPBE. On average rev-vdW-DF2 put the 7 from the gas 0.56 eV (77%) too low, the 5 splittings on the surface 0.29 eV (31%) too low and the 3 recombinations 0.28 eV (22%) too high. In rev-vdW-DF2, 29 differences between them of over 0.2 eV (0.87 on average) were 58% off, and 86% had the right sign. So rev-vdW-DF2 missed our pass mark (0.2 eV and 25%, with differences under 50% off and 85% right in sign). RPBE met it. Trends between faces are barely tested. No measured case had a halogen, a precursor or a large ligand, or was on Mo or a silicide.", "Against 9 binding energies of H, O and small molecules on Ru, Rh and Ir, derived from measurements, the mean absolute error was 0.33 eV (29% of the mean size) in rev-vdW-DF2, 0.49 (43%) in r²SCAN+rVV10, 0.33 (29%) in optB88-vdW and 0.29 (25%) in RPBE. In rev-vdW-DF2, all of them were too strong. RPBE's error is mostly that of NH₃ and two alkanes, which it binds too weakly or not at all. In rev-vdW-DF2, 7 differences between them of over 0.2 eV (0.61 on average) were 25% off, and 100% had the right sign. So rev-vdW-DF2 missed our pass mark (0.2 eV and 25%, with differences under 50% off and 85% right in sign). Trends between faces are barely tested. No measured case had a halogen, a precursor or a large ligand, or was on Mo or a compound."], "this_network": {"fragments": 56, "steps": {"with a saddle": 73, "with no saddle on their lowest proposed path": 1, "with an estimated top": 4}, "layers": 12}, "how_steps_are_given": "Each functional's list is the reaction energy and the barrier (electronic, in eV), and log10 of the rate constant per second at 200, 300 and 400 °C. All are for the bare face, and count from reactants that lie apart, so crowding changes them. A rate is the constant times each reactant's coverage, and a landing's is for one site at its dose's pressure. The bonds and the prefactor are rev-vdW-DF2's, and the prefactor goes with the electronic barrier at 300 °C. The lists of fastest steps rank only scissions, chosen transfers and desorption, and not additions or most other reverse steps, which may be faster.", "cycle": {"simulation": "rev-vdW-DF2's at 375 °C", "outcome": "self-limited growth", "its last cycle's balance for each Ru atom, to two figures, without traces but with side reactions, which an endless supply of gas can make huge": "Ru(dmpd)2(g) + 540 NH3(g) → Ru(s) + 14 HCN(g) + 820 H2(g) + 260 N2(g)", "route": "One closed route along that cycle's net flows, for one unit of Ru. Others run beside it, so its net reaction needn't be the balance.", "net": {"reaction": "Ru(dmpd)2(g) + 14 NH3(g) → Ru(s) + 14 HCN(g) + 25 H2(g)", "electronic energy, and free energy at 200, 300 and 400 °C with each gas at 1 bar, in eV": {"rev-vdW-DF2": [30.91, 9.79, 6.58, 3.31], "r²SCAN+rVV10": [34.57, 13.46, 10.24, 6.97], "optB88-vdW": [29.41, 8.29, 5.08, 1.81], "RPBE": [28.58, 7.46, 4.25, 0.97]}, "agreement": "The functionals agree on the sign at 300 °C, where they differ by up to 5.99 eV, or 92% of its mean size.", "by_other_methods": {"about": "Enthalpy at 298 K, partly from measurement. The gases and the solid's free atoms are in each method, in Gaussians, with rev-vdW-DF2's vibrations. The atoms condense by their elements' measured enthalpies of sublimation (CRC Handbook, 2000), and a compound forms from its elements in rev-vdW-DF2. It has no spin–orbit coupling, whose lowering of a heavy atom would put deposition further downhill. No rate or simulation uses it. Against the tabulated enthalpies of 12 reductions of gaseous halides and oxides by H₂, the mean absolute error was 0.46 eV (20% of the mean size) in ωB97M-V, 0.55 (23%) in ωB97M(2) and 0.35 (15%) in CCSD(T). So ωB97M-V missed our pass mark (0.5 eV and 15%). On the 26 reactions by which the slabs' methods were checked, the mean absolute error was 0.72 eV (21% of the mean size) in ωB97M-V, 0.85 (25%) in ωB97M(2) and 0.32 (9.4%) in CCSD(T). On the 3 that burn ligands, the mean absolute error was 1.68 eV (2.7% of the mean size) in ωB97M-V, 1.68 (2.7%) in ωB97M(2) and 0.32 (2.1%) in CCSD(T) (on the 1 that gave a value). No scored case had Rh or Ir.", "enthalpy_at_25_°C_eV": {"CCSD(T)": 24.31, "ωB97M-V": 25.85, "ωB97M(2)": 25.44}}}, "doses": [{"dose": "Ru(dmpd)2", "sum": "Ru(dmpd)2(g) → Ru(s) + 11 H2(g) + 4 C2* + 6 C*", "steps": [{"step": "Ru(dmpd)2(g) → Ru(dmpd)2*", "rev-vdW-DF2": [-1.82, 0.0, 3.7, 3.6, 3.6], "r²SCAN+rVV10": [-2.33, 0.0, 3.7, 3.6, 3.6], "optB88-vdW": [-1.81, 0.0, 3.7, 3.6, 3.6], "RPBE": [0.68, 0.68, -8.0, -6.7, -5.8]}, {"step": "Ru(dmpd)2* → Ru(dmpd)* + dmpd*", "note": "Its top isn't a converged saddle, but is held where a learned potential's was.", "rev-vdW-DF2": [-3.9, 0.19, 11.2, 11.5, 11.7], "r²SCAN+rVV10": [-4.23, 0.12, 11.9, 12.1, 12.2], "optB88-vdW": [-3.63, 0.23, 10.7, 11.1, 11.3], "RPBE": [-2.94, 9.6, 10.1, 10.5], "log10_prefactor": 13.1}, {"step": "Ru(dmpd)* → Ru* + dmpd*", "note": "Its lowest proposed path had no saddle. Any further barrier is the height of a pose on that path over the lowest one.", "rev-vdW-DF2": [-0.09, 9.2, 9.9, 10.4], "r²SCAN+rVV10": [-0.05, 0.47, 8.6, 9.4, 9.9], "optB88-vdW": [0.02, 0.47, 8.7, 9.4, 10.0], "RPBE": [0.01, 0.58, 7.5, 8.4, 9.1], "log10_prefactor": 13.5}, {"step": "dmpd* → CH3C(CH2)CC(CH2)CH3* + H*", "times": "2", "rev-vdW-DF2": [0.29, 11.2, 11.5, 11.8], "r²SCAN+rVV10": [-0.45, 0.31, 10.9, 11.4, 11.7], "optB88-vdW": [-0.39, 10.7, 11.2, 11.5], "RPBE": [-0.42, 0.33, 10.8, 11.2, 11.6], "bonds_at_the_saddle": "C–H 1.63 Å", "log10_prefactor": 14.1}, {"step": "CH3C(CH2)CC(CH2)CH3* → CH3C(CH)CC(CH2)CH3* + H*", "times": "2", "rev-vdW-DF2": [-0.51, 0.24, 11.6, 11.9, 12.2], "r²SCAN+rVV10": [-0.66, 0.24, 11.6, 11.9, 12.1], "optB88-vdW": [-0.36, 0.27, 11.3, 11.7, 11.9], "RPBE": [-0.45, 0.27, 11.3, 11.7, 11.9], "bonds_at_the_saddle": "C–H 1.58 Å", "log10_prefactor": 14.0}, {"step": "CH3C(CH)CC(CH2)CH3* → CH3C(CH)CC(CH)CH3* + H*", "times": "2", "rev-vdW-DF2": [-0.42, 0.43, 10.0, 10.7, 11.1], "r²SCAN+rVV10": [-0.48, 0.47, 9.6, 10.3, 10.8], "optB88-vdW": [-0.37, 0.46, 9.7, 10.4, 10.9], "RPBE": [0.5, 9.3, 10.1, 10.6], "bonds_at_the_saddle": "C–H 1.54 Å", "log10_prefactor": 14.5}, {"step": "CH3C(CH)CC(CH)CH3* → CH3C(C)CC(CH)CH3* + H*", "times": "2", "rev-vdW-DF2": [-0.3, 0.63, 8.2, 9.1, 9.8], "r²SCAN+rVV10": [0.67, 7.8, 8.8, 9.5], "optB88-vdW": [-0.24, 0.67, 7.7, 8.8, 9.5], "RPBE": [-0.24, 0.7, 7.4, 8.5, 9.3], "bonds_at_the_saddle": "C–H 1.66 Å", "log10_prefactor": 14.7}, {"step": "CH3C(C)CC(CH)CH3* → CH3C(C)CH* + CH3CC*", "times": "2", "rev-vdW-DF2": [-0.5, 0.79, 5.6, 7.0, 8.0], "r²SCAN+rVV10": [-0.58, 0.81, 5.4, 6.8, 7.8], "optB88-vdW": [0.89, 4.6, 6.1, 7.2], "RPBE": [-0.58, 0.91, 4.3, 5.9, 7.1], "bonds_at_the_saddle": "C–C 1.92 Å", "log10_prefactor": 13.9}, {"step": "CH3C(C)CH* → CH3CC* + CH*", "times": "2", "rev-vdW-DF2": [-0.68, 0.59, 7.0, 8.0, 8.8], "r²SCAN+rVV10": [-0.74, 0.63, 6.6, 7.7, 8.5], "optB88-vdW": [-0.68, 0.64, 6.5, 7.6, 8.4], "RPBE": [-0.66, 0.66, 6.3, 7.4, 8.2], "bonds_at_the_saddle": "C–C 1.84 Å", "log10_prefactor": 13.2}, {"step": "CH3CC* → CH3C* + C*", "times": "4", "rev-vdW-DF2": [-0.88, 0.58, 7.5, 8.5, 9.3], "r²SCAN+rVV10": [-1.04, 0.55, 7.8, 8.8, 9.5], "optB88-vdW": [-0.75, 0.69, 6.4, 7.6, 8.5], "RPBE": [-0.71, 0.67, 6.7, 7.8, 8.7], "bonds_at_the_saddle": "C–C 1.88 Å", "log10_prefactor": 13.7}, {"step": "CH3C* → CH2C* + H*", "times": "4", "rev-vdW-DF2": [0.04, 0.61, 7.1, 8.0, 8.7], "r²SCAN+rVV10": [-0.03, 0.6, 7.2, 8.1, 8.8], "optB88-vdW": [0.12, 0.67, 6.4, 7.5, 8.2], "RPBE": [0.21, 0.72, 5.9, 7.1, 7.9], "bonds_at_the_saddle": "C–H 1.66 Å", "log10_prefactor": 13.4}, {"step": "CH2C* → CHC* + H*", "times": "4", "rev-vdW-DF2": [-0.31, 0.39, 10.2, 10.7, 11.1], "r²SCAN+rVV10": [0.37, 10.4, 10.9, 11.2], "optB88-vdW": [-0.2, 0.46, 9.4, 10.0, 10.5], "RPBE": [-0.21, 0.46, 9.4, 10.1, 10.5], "bonds_at_the_saddle": "C–H 1.52 Å", "log10_prefactor": 14.1}, {"step": "CHC* → C2* + H*", "times": "4", "rev-vdW-DF2": [0.4, 1.44, -0.4, 2.0, 3.7], "r²SCAN+rVV10": [0.31, 1.44, -0.4, 2.0, 3.7], "optB88-vdW": [0.47, 1.51, -1.2, 1.3, 3.1], "RPBE": [0.49, 1.49, -1.0, 1.5, 3.3], "bonds_at_the_saddle": "C–H 1.46 Å", "log10_prefactor": 14.6}, {"step": "CH* → C* + H*", "times": "2", "rev-vdW-DF2": [-0.12, 0.9, 5.1, 6.6, 7.6], "r²SCAN+rVV10": [-0.23, 0.88, 5.3, 6.8, 7.8], "optB88-vdW": [-0.03, 1.01, 4.0, 5.7, 6.8], "RPBE": [-0.03, 0.97, 4.4, 6.0, 7.1], "bonds_at_the_saddle": "C–H 1.47 Å", "log10_prefactor": 14.5}, {"step": "2 H* → H2*, with no saddle by assumption", "times": "11", "note": "Many starts of H2* fell apart as they relaxed on the learned potential PET-MAD, so the simulation lets it split and rejoin with no saddle, beside any path that has one. DFT didn't test that.", "reaction_energy_eV": {"rev-vdW-DF2": 0.81, "r²SCAN+rVV10": 0.92, "optB88-vdW": 0.74, "RPBE": 0.74}}, {"step": "H2* → H2(g)", "times": "11", "rev-vdW-DF2": [0.53, 0.53, 9.0, 9.9, 10.5], "r²SCAN+rVV10": [0.68, 0.68, 7.4, 8.6, 9.4], "optB88-vdW": [0.47, 0.47, 9.6, 10.4, 10.9], "RPBE": [0.32, 0.32, 11.3, 11.8, 12.1], "log10_prefactor": 14.6}, {"step": "Ru* → Ru(s)", "reaction_energy_eV": {"rev-vdW-DF2": -0.82, "r²SCAN+rVV10": -0.86, "optB88-vdW": -0.75, "RPBE": -0.7}}]}, {"dose": "NH3", "sum": "14 NH3(g) + 4 C2* + 6 C* → 14 HCN(g) + 14 H2(g)", "steps": [{"step": "NH3(g) → NH3*", "times": "14", "rev-vdW-DF2": [-1.22, 0.0, 5.3, 5.2, 5.2], "r²SCAN+rVV10": [-1.32, 0.0, 5.3, 5.2, 5.2], "optB88-vdW": [-1.22, 0.0, 5.3, 5.2, 5.2], "RPBE": [-0.73, 0.0, 5.3, 5.2, 5.2]}, {"step": "C2* → 2 C*", "times": "4", "rev-vdW-DF2": [-1.58, 0.57, 7.1, 8.2, 8.9], "r²SCAN+rVV10": [-1.73, 0.56, 7.3, 8.3, 9.0], "optB88-vdW": [-1.46, 0.65, 6.3, 7.5, 8.3], "RPBE": [-1.48, 0.63, 6.5, 7.7, 8.5], "bonds_at_the_saddle": "C–C 1.90 Å", "log10_prefactor": 13.2}, {"step": "NH3* → NH2* + H*", "times": "14", "rev-vdW-DF2": [-0.46, 0.87, 4.3, 5.6, 6.5], "r²SCAN+rVV10": [-0.56, 0.86, 4.4, 5.7, 6.6], "optB88-vdW": [0.93, 3.6, 5.0, 6.1], "RPBE": [-0.27, 1.05, 2.3, 4.0, 5.2], "bonds_at_the_saddle": "N–H 1.40 Å", "log10_prefactor": 13.3}, {"step": "NH2* → NH* + H*", "times": "14", "rev-vdW-DF2": [-0.64, 0.71, 7.3, 8.4, 9.1], "r²SCAN+rVV10": [-0.74, 0.71, 7.3, 8.3, 9.1], "optB88-vdW": [-0.54, 0.81, 6.3, 7.5, 8.4], "RPBE": [-0.46, 0.83, 6.0, 7.3, 8.2], "bonds_at_the_saddle": "N–H 1.40 Å", "log10_prefactor": 14.6}, {"step": "NH* → H* + N*", "times": "14", "rev-vdW-DF2": [-0.03, 1.23, 1.7, 3.8, 5.2], "r²SCAN+rVV10": [-0.09, 1.28, 1.2, 3.3, 4.8], "optB88-vdW": [0.03, 1.25, 1.4, 3.5, 5.0], "RPBE": [-0.01, 1.16, 2.4, 4.4, 5.7], "bonds_at_the_saddle": "N–H 1.52 Å", "log10_prefactor": 14.5}, {"step": "C* + N* → CN*", "times": "14", "rev-vdW-DF2": [0.94, 2.12, -9.3, -5.4, -2.7], "r²SCAN+rVV10": [1.04, 2.25, -10.7, -6.6, -3.6], "optB88-vdW": [0.81, 2.11, -9.2, -5.3, -2.6], "RPBE": [0.79, 2.06, -8.7, -4.9, -2.2], "bonds_at_the_saddle": "C–N 1.76 Å", "log10_prefactor": 13.2}, {"step": "CN* + H* → HCN*", "times": "14", "rev-vdW-DF2": [0.84, 4.1, 5.6, 6.8], "r²SCAN+rVV10": [0.49, 0.92, 3.2, 5.0, 6.2], "optB88-vdW": [0.28, 0.84, 4.1, 5.7, 6.8], "RPBE": [0.85, 4.0, 5.6, 6.7], "bonds_at_the_saddle": "C–H 1.44 Å", "log10_prefactor": 13.0}, {"step": "HCN* → HCN(g)", "times": "14", "rev-vdW-DF2": [2.44, 2.44, -8.7, -4.2, -1.1], "r²SCAN+rVV10": [2.66, 2.66, -11.1, -6.2, -2.8], "optB88-vdW": [2.3, 2.3, -7.2, -3.0, 0.0], "RPBE": [1.6, 1.6, 0.3, 3.2, 5.2], "log10_prefactor": 17.2}, {"step": "2 H* → H2*, with no saddle by assumption", "times": "14", "values": "as above"}, {"step": "H2* → H2(g)", "times": "14", "values": "as above"}]}]}, "competing_reactions": {"fastest_steps_of_each_reactant_and_ligand": {"Ru(dmpd)2*": [{"step": "Ru(dmpd)2* → Ru(dmpd)* + dmpd*", "values": "as above"}, {"step": "Ru(dmpd)2* + H* → Ru(dmpd)* + Hdmpd*", "note": "Its top isn't a converged saddle, but is held where a learned potential's was.", "rev-vdW-DF2": [-3.29, 9.3, 9.9, 10.3], "r²SCAN+rVV10": [-3.5, 0.3, 9.7, 10.2, 10.6], "optB88-vdW": [-3.22, 0.36, 9.1, 9.7, 10.1], "RPBE": [-2.6, 0.53, 7.2, 8.1, 8.8], "log10_prefactor": 12.8}, {"step": "Ru(dmpd)2* → Ru(CH3C(CH2)CC(CH2)CH3)(dmpd)* + H*", "rev-vdW-DF2": [-3.65, 0.74, 6.5, 7.5, 8.3], "r²SCAN+rVV10": [-3.91, 0.74, 6.4, 7.5, 8.2], "optB88-vdW": [-3.28, 0.87, 5.1, 6.4, 7.3], "RPBE": [-2.51, 0.93, 4.4, 5.8, 6.8], "bonds_at_the_saddle": "C–H 1.44 Å", "log10_prefactor": 14.0}, {"step": "Ru(dmpd)2* → Ru(dmpd)2(g)", "rev-vdW-DF2": [1.82, 1.82, -2.0, 1.4, 3.8], "r²SCAN+rVV10": [2.33, 2.33, -7.4, -3.0, 0.0], "optB88-vdW": [1.81, 1.81, -1.9, 1.5, 3.9], "RPBE": [-0.68, 0.0, 13.0, 13.1, 13.1], "log10_prefactor": 17.4}], "NH3*": [{"step": "NH3* → NH2* + H*", "values": "as above"}, {"step": "NH3* → NH3(g)", "rev-vdW-DF2": [1.22, 1.22, 3.1, 5.1, 6.5], "r²SCAN+rVV10": [1.32, 1.32, 2.0, 4.2, 5.7], "optB88-vdW": [1.22, 1.22, 3.1, 5.1, 6.5], "RPBE": [0.73, 0.73, 8.3, 9.4, 10.2], "log10_prefactor": 15.8}, {"step": "NH3* + N* → NH2* + NH*", "rev-vdW-DF2": [-0.43, 1.14, 1.4, 3.2, 4.5], "r²SCAN+rVV10": [-0.47, 1.2, 0.7, 2.6, 4.0], "optB88-vdW": [-0.44, 1.14, 1.3, 3.1, 4.4], "RPBE": [-0.26, 1.24, 0.3, 2.3, 3.7], "bonds_at_the_saddle": "N–H 1.24 Å, N–H 1.47 Å", "log10_prefactor": 13.2}], "dmpd*": [{"step": "dmpd* → CH3C(CH2)CC(CH2)CH3* + H*", "values": "as above"}]}, "the_precursor_alone": {"about": "One dose and purge of the precursor on the clean face at 400 °C, in rev-vdW-DF2's simulation.", "gases_given_off_less_taken_up_per_nm2": {"H2(g)": 7.4, "Ru(dmpd)2(g)": -0.67}, "left_on_each_nm2": {"C*": 3.3, "C2*": 3.1}, "one_of_its_routes": "Ru(dmpd)2(g) → Ru(s) + 11 H2(g) + 4 C2* + 6 C*", "steps": [{"step": "Ru(dmpd)2(g) → Ru(dmpd)2*", "values": "as above"}, {"step": "Ru(dmpd)2* → Ru(dmpd)* + dmpd*", "values": "as above"}, {"step": "Ru(dmpd)* → Ru* + dmpd*", "values": "as above"}, {"step": "dmpd* → CH3C(CH2)CC(CH2)CH3* + H*", "times": "2", "values": "as above"}, {"step": "CH3C(CH2)CC(CH2)CH3* → CH3C(CH)CC(CH2)CH3* + H*", "times": "2", "values": "as above"}, {"step": "CH3C(CH)CC(CH2)CH3* → CH3C(CH)CC(CH)CH3* + H*", "times": "2", "values": "as above"}, {"step": "CH3C(CH)CC(CH)CH3* → CH3C(C)CC(CH)CH3* + H*", "times": "2", "values": "as above"}, {"step": "CH3C(C)CC(CH)CH3* → CH3C(C)CH* + CH3CC*", "times": "2", "values": "as above"}, {"step": "CH3C(C)CH* → CH3CC* + CH*", "times": "2", "values": "as above"}, {"step": "CH3CC* → CH3C* + C*", "times": "4", "values": "as above"}, {"step": "CH3C* → CH2C* + H*", "times": "4", "values": "as above"}, {"step": "CH2C* → CHC* + H*", "times": "4", "values": "as above"}, {"step": "CHC* → C2* + H*", "times": "4", "values": "as above"}, {"step": "CH* → C* + H*", "times": "2", "values": "as above"}, {"step": "2 H* → H2*, with no saddle by assumption", "times": "11", "values": "as above"}, {"step": "H2* → H2(g)", "times": "11", "values": "as above"}, {"step": "Ru* → Ru(s)", "values": "as above"}]}, "by_thermodynamics": {"about": "Each reactant's most favourable overall reaction by itself or with the film, whatever its rate, among the calculated solids and this network's gases, by rev-vdW-DF2's free energy at 300 °C.", "Ru(dmpd)2": {"reaction": "Ru(dmpd)2(g) → Ru(s) + 17/2 C(s) + 11/2 CH4(g)", "electronic energy, and free energy at 200, 300 and 400 °C with each gas at 1 bar, in eV": {"rev-vdW-DF2": [-5.66, -8.75, -9.32, -9.88], "r²SCAN+rVV10": [-5.77, -8.85, -9.43, -9.98], "optB88-vdW": [-5.76, -8.85, -9.42, -9.97], "RPBE": [-5.35, -8.43, -9.01, -9.56]}, "agreement": "The functionals agree on the sign at 300 °C, where they differ by up to 0.42 eV, or 5% of its mean size."}, "NH3": {"reaction": "NH3(g) → 3/2 H2(g) + 1/2 N2(g)", "electronic energy, and free energy at 200, 300 and 400 °C with each gas at 1 bar, in eV": {"rev-vdW-DF2": [0.84, -0.01, -0.12, -0.24], "r²SCAN+rVV10": [0.99, 0.14, 0.03, -0.09], "optB88-vdW": [0.77, -0.08, -0.19, -0.31], "RPBE": [0.8, -0.05, -0.16, -0.28]}, "agreement": "The functionals disagree on the sign at 300 °C, where they differ by up to 0.22 eV, or 176% of its mean size."}}, "decomposition_in_the_gas": {"method": "Single points in Gaussian bases in our DFT code, on PBE0-D3(BJ) structures, for the single steps that a search with the learned potential OrbMol-v2 found likeliest. Saddles have transition-state theory's rates, and bonds that break without one a ceiling, from rejoining at every collision. The rates are for 10 Pa of the vapour in 100 Pa of N2, and are forward ones alone, so less is lost where the products rejoin. Surfaces, chains and routes of several steps aren't counted, and can be far faster. Against 5 measured rates of silanes' and aluminium alkyls' eliminations at high pressure, the rates were off by a mean factor of 18.1 in ωB97M-V, 19.8 in PBE0-D3(BJ) and 86.0 in r²SCAN-D4. As free-energy barriers, in ωB97M-V, 8 differences between them of over 0.2 eV (0.68 on average) were 29% off, and 100% had the right sign. So ωB97M-V missed our pass mark (tenfold, with differences under 50% off and 85% right in sign). No transition metal's rate was checked, nor the slowing at low pressure. These rates aren't in the simulation.", "Ru(dmpd)2": {"fastest_at_400_°C": "Ru(dmpd)2 → Ru(CH3C(CH2)CHC(CH2)CH2) + Hdmpd", "log10 of a ceiling on the calculated channels' forward rate per second at 200, 300 and 400 °C": {"ωB97M-V": [-21.6, -14.0, -8.7], "PBE0-D3(BJ)": [-21.3, -13.8, -8.5], "r²SCAN-D4": [-21.9, -14.2, -8.9], "ωB97M(2)": [-26.0, -18.2, -12.5], "CCSD(T)": [-24.2, -16.2, -10.5]}}, "NH3": {"fastest_at_400_°C": "NH3 → NH2 + H", "log10 of a ceiling on the calculated channels' forward rate per second at 200, 300 and 400 °C": {"ωB97M-V": [-38.2, -29.6, -23.6], "PBE0-D3(BJ)": [-36.8, -28.6, -22.7], "r²SCAN-D4": [-36.3, -28.1, -22.3], "ωB97M(2)": [-38.4, -29.8, -23.8], "CCSD(T)": [-37.9, -29.4, -23.5]}}}}, "simulated_growth": {"about": "Simulated every 25 °C. Growth is the metal's atoms a nm² in the last cycle, and counts from 0.15. It's unlimited, as in chemical vapour deposition, if it's over 30 or if a dose of the precursor by itself still deposits over a quarter as much after 200 to 1,900 s of it, on the shared steps, which lack any traps or routes that this cycle's add. That deposit may then still be changing, by tenfold or more. What one reactant deposits otherwise is named at about that share, and etching is a net loss of the metal. Such rates assume an endless supply of gas. Self-limited growth needn't be saturated, since the cycle may clear the residues that stop a reactant by itself. A window is where growth is self-limited, the metal's share of the deposit is within 9 at.% of the film's, the precursor doesn't go on depositing with its residues, and no foreign solid is named. One is named only if it's favoured at the end of every dose (in unlimited growth, of the precursor's), among the elements and the incomplete set of compounds, nearly all binary, that were calculated. The face also has to hold over one atom a nm² of each of its foreign elements, even if only in whole ligands, so a solid may be favoured within a window too. Of several, the one that gains most for each of its atoms is named, though another may be more stable. All four functionals put every checked deposition from a halide, a carbonyl or RuO4 too far uphill, by about half of its enthalpy's mean size, so a lack of growth, or etching, may be false even where they agree.", "doubt": "The precursor's carbon has no sink in the model's main runs, so any that stays shuts the face, and limits the growth by assumption. A lack of deposition by the precursor alone, or a window's upper end, is therefore no sign that it's stable. In the other limit, if its carbon can also become graphite with no barrier, which may be too easy, the precursor alone first goes on depositing at 125 °C in rev-vdW-DF2. Only bare C atoms and chains become graphite, so any other fragments can jam the face, and delay that by over 100 K. Whether rev-vdW-DF2 has a window rests on which adsorbates are assumed to crowd each other.", "rev-vdW-DF2": {"outcomes": {"50 to 250 °C": "no growth of Ru, with solid C favoured", "275 to 300 °C": "self-limited growth, with solid C favoured", "325 to 650 °C": "self-limited growth"}, "°C": [100, 150, 200, 250, 300, 350, 400], "Ru in a cycle": [0, 0, 0, 0.026, 0.35, 0.38], "Ru from the precursor alone, with no sink for its carbon": [0, 0, 0, 0, 0, 0, 0], "Ru from the precursor alone, if its residues can form solids, and its carbon graphite, with no barrier": [0, 1.6, 660, 5300, 4200, 1500, 520], "C left in broken ligands by its first dose": [19, 20, 14, 11, 9.4, 9.2, 9.4], "at_250_°C_where_the_cycles_give_no_growth": {"left_on_each_nm2": {"N*": 8.6, "CHC*": 4.8, "C2*": 1.4, "C*": 0.86}, "most_limiting_step": "C* + N* → CN*, in the dose and purge of NH3. Its barrier on the bare face is 2.12 eV. Made ten times faster both ways, it raises the growth a few cycles later from 0.026 to 0.26, the most of 18 tried that pile up no residue. Over the last 20 of 200 more cycles the mean growth is 0.26 with that haste, and 0.026 without."}}, "r²SCAN+rVV10": {"outcomes": {"50 to 275 °C": "no growth of Ru, with solid C favoured", "300 to 350 °C": "self-limited growth, with solid C favoured", "375 to 650 °C": "self-limited growth"}, "°C": [100, 150, 200, 250, 300, 350, 400], "Ru in a cycle": [0, 0, 0, 0, 0.22, 0.88, 0.69], "Ru from the precursor alone, with no sink for its carbon": [0, 0, 0, 0, 0, 0, 0], "Ru from the precursor alone, if its residues can form solids, and its carbon graphite, with no barrier": [0, 1.4, 1.5, 470, 12000, 28000, 15000], "C left in broken ligands by its first dose": [19, 20, 21, 18, 15, 14, 13], "at_275_°C_where_the_cycles_give_no_growth": {"left_on_each_nm2": {"N*": 8.6, "CHC*": 4.7, "C2*": 1.5, "C*": 0.76}, "most_limiting_step": "C* + N* → CN*, in the dose and purge of NH3. Its barrier on the bare face is 2.25 eV. Made ten times faster both ways, it raises the growth a few cycles later from 0.046 to 0.34, the most of 18 tried that pile up no residue. Over the last 20 of 200 more cycles the mean growth is 0.34 with that haste, and 0.046 without."}}, "optB88-vdW": {"outcomes": {"50 to 275 °C": "no growth of Ru, with solid C favoured", "300 to 350 °C": "self-limited growth, with solid C favoured", "375 to 650 °C": "self-limited growth"}, "°C": [100, 150, 200, 250, 300, 350, 400], "Ru in a cycle": [0, 0, 0, 0, 0.24, 0.25, 0.27], "Ru from the precursor alone, with no sink for its carbon": [0, 0, 0, 0, 0, 0, 0], "Ru from the precursor alone, if its residues can form solids, and its carbon graphite, with no barrier": [0, 1.4, 59, 2500, 28000, 50000, 26000], "C left in broken ligands by its first dose": [19, 18, 15, 11, 8.6, 7.7, 7.6], "at_275_°C_where_the_cycles_give_no_growth": {"left_on_each_nm2": {"N*": 7.9, "CHC*": 4.0, "C2*": 2.6, "C*": 0.66}, "most_limiting_step": "C* + N* → CN*, in the dose and purge of NH3. Its barrier on the bare face is 2.11 eV. Made ten times faster both ways, it raises the growth a few cycles later from 0.018 to 0.23, the most of 20 tried that pile up no residue. Over the last 20 of 200 more cycles the mean growth is 0.23 with that haste, and 0.018 without."}}, "RPBE": {"outcomes": {"50 to 650 °C": "no growth of Ru"}, "°C": [100, 150, 200, 250, 300, 350, 400], "Ru in a cycle": [0, 0, 0, 0, 0, 0, 0], "Ru from the precursor alone, with no sink for its carbon": [0, 0, 0, 0, 0, 0, 0], "Ru from the precursor alone, if its residues can form solids, and its carbon graphite, with no barrier": [0, 0, 0, 0, 0, 0, 0], "C left in broken ligands by its first dose": [0, 0, 0, 0, 0, 0, 0], "at_400_°C_where_the_cycles_give_no_growth": {"left_on_each_nm2": {"N*": 4.0}, "most_limiting_step": "Ru(dmpd)2* → Ru(dmpd)* + dmpd*, in the dose and purge of Ru(dmpd)2. Its barrier on the bare face is 0.34 eV. Made ten times faster both ways, it raises the growth a few cycles later from 1.1e-07 to 1.1e-06, the most of 24 tried that pile up no residue. Over the last 20 of 200 more cycles the mean growth is 1.1e-06 with that haste, and 1.1e-07 without."}}, "rev-vdW-DF2, if every adsorbate crowds every other": {"50 to 425 °C": "no growth of Ru, with solid C favoured", "450 to 650 °C": "self-limited growth"}}, "one_simulated_cycle": {"about": "Cycle 3 of rev-vdW-DF2's simulation at 375 °C, on each nm². Only the largest amounts are given.", "doses": [{"dose": "Ru(dmpd)2", "gases_given_off_less_taken_up": {"H2(g)": 3.7, "HCN(g)": 0.42, "Ru(dmpd)2(g)": -0.36, "N2(g)": 0.28}, "left_after_its_purge": {"N*": 4.6, "C*": 3.6, "C2*": 2.6}}, {"dose": "NH3", "gases_given_off_less_taken_up": {"H2(g)": 290, "NH3(g)": -190, "N2(g)": 94, "HCN(g)": 4.6}, "left_after_its_purge": {"N*": 5.6, "C*": 4.2}}]}, "simulated_window_up_to_400_°C": {"rev-vdW-DF2": "325 to 400 °C", "r²SCAN+rVV10": "375 to 400 °C", "optB88-vdW": "375 to 400 °C", "RPBE": "none", "agreement": "The functionals disagree on whether there is one.", "rev-vdW-DF2, if every adsorbate crowds every other": "none", "what the precursor's own deposition leaves of each window if its carbon can also become graphite with no barrier": {"rev-vdW-DF2": "none", "r²SCAN+rVV10": "none", "optB88-vdW": "none"}, "caveat": "Within rev-vdW-DF2's window, a long dose of the precursor by itself favours solid C. It might go on decomposing on that solid, which the model can't show, so a real window may end far lower.", "solids_within_a_cycle": "At 375 °C rev-vdW-DF2 favours solid C after Ru(dmpd)2, by 0.70 eV an atom. The model keeps such atoms on top, for another dose to remove, so a real film may be less pure, or that solid.", "self-limited growth, without the window's other conditions": {"rev-vdW-DF2": "275 to 400 °C", "r²SCAN+rVV10": "300 to 400 °C", "optB88-vdW": "300 to 400 °C", "RPBE": "none"}}}